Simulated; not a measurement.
{"material": "amorphous Ge₃₀As₇S₃₅Te₂₈", "nominal_atomic_percent": {"As": 7.0, "Ge": 30.0, "S": 35.0, "Te": 28.0}, "how_its_cells_were_made": "A learned potential (a NEP) cooled 6 melts of about 100 atoms (starting temperature 1200 K) at 0.7 K/ps, under 0.3 GPa, and another, PET-MAD, annealed them. VASP, in r²SCAN+rVV10 without spin, then relaxed each glass's atoms and volume at 0 K. The melts were cooled under a load, which was chosen to bring six trial glasses near their measured densities. So fast a quench leaves more disorder than a real glass has, and the composition may really crystallise or unmix.", "cell": "Number 5 of 6. One cell's values scatter about the glass's.", "atoms_in_the_cell": {"As": 6, "Ge": 30, "S": 35, "Te": 28}, "structure": {"method": "A learned potential's quench, last relaxed in r²SCAN+rVV10 by our DFT code.", "cubic_cell_side_angstrom": 14.504, "positions_angstrom": {"As": [[3.4, 5.29, 12.38], [11.09, 7.68, 13.97], [2.94, 7.38, 11.03], [6.83, 9.57, 6.18], [0.58, 9.87, 0.88], [6.88, 12.79, 11.5]], "Ge": [[1.27, 6.27, 7.25], [6.84, 6.74, 8.09], [10.94, 9.49, 1.2], [0.66, 13.41, 9.66], [1.94, 1.55, 11.62], [9.52, 10.53, 13.89], [3.49, 6.1, 0.18], [1.14, 6.21, 1.13], [12.48, 11.95, 8.12], [12.27, 2.14, 12.78], [13.1, 10.13, 2.29], [4.42, 4.66, 6.9], [8.28, 5.16, 10.69], [2.1, 9.88, 5.69], [4.18, 13.88, 10.08], [7.31, 12.41, 2.19], [10.15, 4.56, 13.51], [4.56, 12.29, 4.47], [1.0, 4.88, 12.27], [11.94, 10.62, 5.57], [2.16, 6.0, 4.94], [1.57, 0.83, 1.16], [10.24, 13.7, 12.66], [13.12, 3.89, 6.78], [10.53, 2.34, 5.21], [9.69, 10.98, 4.44], [12.76, 12.95, 0.59], [7.96, 3.52, 7.73], [12.49, 0.71, 7.63], [14.25, 2.6, 3.67]], "S": [[0.85, 14.12, 11.79], [10.49, 5.91, 0.76], [5.89, 10.99, 3.22], [9.36, 12.72, 3.08], [7.47, 8.86, 8.25], [13.55, 5.96, 7.46], [3.53, 1.52, 10.06], [11.9, 0.22, 11.62], [10.59, 13.5, 0.35], [11.12, 13.68, 8.51], [14.26, 7.81, 0.36], [8.46, 3.1, 9.85], [0.2, 0.27, 7.96], [13.43, 12.23, 6.13], [0.4, 2.94, 5.92], [6.28, 6.0, 10.1], [8.48, 5.57, 7.07], [2.65, 12.6, 9.05], [8.04, 4.96, 12.88], [10.32, 2.42, 14.04], [0.49, 3.11, 10.93], [13.86, 11.61, 9.84], [11.41, 10.06, 7.72], [3.6, 4.28, 4.86], [12.04, 0.67, 5.41], [4.71, 13.13, 12.11], [10.18, 11.57, 11.96], [1.9, 1.81, 3.11], [11.46, 4.35, 5.35], [5.13, 6.78, 6.72], [5.79, 2.97, 7.39], [9.09, 8.44, 13.17], [12.17, 2.73, 8.48], [12.99, 12.35, 2.74], [8.97, 1.78, 6.74]], "Te": [[0.13, 5.43, 3.42], [14.27, 4.35, 14.46], [11.8, 4.84, 11.48], [7.07, 11.31, 14.35], [6.46, 13.77, 8.95], [4.96, 4.25, 1.21], [2.03, 12.12, 3.72], [2.45, 12.91, 1.08], [13.48, 0.94, 0.68], [5.51, 0.22, 4.57], [4.86, 8.28, 0.13], [10.29, 6.66, 10.07], [7.29, 3.47, 4.11], [9.2, 8.81, 3.07], [4.52, 10.88, 6.73], [13.33, 8.74, 4.47], [13.64, 11.07, 13.51], [3.11, 9.35, 12.82], [8.18, 11.74, 6.4], [3.14, 1.97, 13.87], [1.37, 8.71, 7.99], [0.32, 7.03, 11.0], [6.15, 0.18, 1.9], [9.44, 2.24, 2.89], [3.04, 8.16, 3.87], [7.97, 0.43, 12.57], [2.56, 4.54, 8.67], [6.78, 5.73, 2.7]]}}, "density": {"method": "The volume that VASP's r²SCAN+rVV10 gave after the learned potential's quench.", "known_error": "It was about 4% under the measured density in 32 chalcogenide glasses and films.", "g_per_cm3": 3.99}, "thermal_conductivity": {"method": "Calculated by the harmonic theory of Allen and Feldman, in r²SCAN+rVV10 without spin, by our plane-wave PAW DFT code. That relaxed the cell's atoms again at its volume, to 0.003 eV/Å, and found its force constants by perturbation theory, at 300 eV and Γ. They were interpolated to 4×4×4 wavevectors, with the long-ranged forces of the Born charges. A mode's diffusivity sums its couplings to the others by the heat flux, and we gave that sum's delta function a Gaussian's standard deviation of 0.49 meV, which is four spacings of the lower half of the modes. The modes have Bose–Einstein statistics, and the structure is frozen at every temperature. Anharmonicity, the long free paths of sound waves, any electrons' heat and a film's interfaces are left out.", "known_error": "It usually reads low, and it failed its check on changes. For about 35 chalcogenide glasses and films at room temperature, it gave a median of about 0.75 of the measured value, and 0.6 to 1.15 for eight in ten. Most bulk selenides read about 0.7, as did Ge₂Sb₂Te₅, the best-measured film, while one laboratory's films and two Te-rich glasses mostly read high. It followed the changes among bulk Ge–Ga–Se glasses, but among like tellurides it did worse than assuming none. Other temperatures are unchecked, and many such glasses soften or crystallise below 600 K.", "at_300_k_w_per_m_k": 0.145, "along_x_y_and_z_at_300_k_w_per_m_k": [0.151, 0.145, 0.14], "by_temperature_w_per_m_k": {"100 K": 0.127, "150 K": 0.136, "200 K": 0.141, "250 K": 0.144, "300 K": 0.145, "400 K": 0.147, "500 K": 0.148, "600 K": 0.148}}, "dielectric_response": {"method": "Perturbation theory in r²SCAN+rVV10 by our DFT code, on one shifted k-point, with the ions' part from the harmonic modes at Γ. One soft mode can dominate that part in a cell.", "known_error": "These weren't checked against measurements, and defect levels in a quenched cell's gap can inflate them. In 99 chalcogenide cells the electronic constant was a median 6% above that of a method in VASP, and the static one 9%. In this cell, the program warned that the k-points may be too few for this response.", "electronic_dielectric_constant": 7.26, "static_dielectric_constant": 10.3, "mean_born_charges_e": {"As": 1.06, "Ge": 2.29, "S": -1.61, "Te": -0.67}}, "run_times": ["r²SCAN+rVV10 relaxation, perturbation theory with a field and Allen–Feldman sums in our DFT code (99 atoms): 902 s on 16 vCPUs (AMD EPYC)."]}